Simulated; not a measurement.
{"formula": "C17H15NO4", "space_group": "P1", "property": "orbital make-up of the electronic states", "method": {"name": "r²SCAN+rVV10, with Löwdin's projections of the states", "program": "our DFT code", "known_error": "In our tests on 61 crystals, our DFT code and VASP agreed within 0.05 eV on a centre and 1 point on a share nine times in ten, but another choice of orbitals often changes a share by 10 to 60% of itself, and typically moves a centre by 0.1 eV, or by 0.3 for an early metal's d and 0.7 for a metal's p."}, "notes": ["Our DFT code projects the states on free atoms' orbitals, made orthogonal by Löwdin's method, and our own script averages over energy, so counts and shares are approximate.", "A shell's centre is the mean energy of the middle 80% of its filled states, over all its element's atoms, and its marks are the means around their 10% and 90% points. Its count includes its share of the bonds, so a formally empty shell has one too.", "What a shell has below the lowest energy that is counted, as in the 2s bands of N, O and F, is left out, so its count can be short.", "Energies are from the valence-band top, and states are counted down to −12 eV. A shell may have gaps between its marks, so its centre is a mean and needn't be a level. Weight in a distant band can pull a mark far out, and the centre too.", "The shares of the highest filled and the lowest empty state are means over any states that are degenerate with them. Those within 0.3 eV can differ, since a flatter band nearby can outweigh that state.", "The rest of the states lies in shells that aren't named, such as most elements' outer s, or in no orbital, as between the atoms.", "The remaining notes are on the crystal's structure and ground state.", "In a crystal of molecules, the gap in r²SCAN+rVV10 was typically 35 to 45% narrower than by G₀W₀ in our tests."], "structure": {"cell": {"a": 6.147, "b": 7.513, "c": 7.818, "alpha": 69.74, "beta": 87.3, "gamma": 88.88}, "sites": [["C", "1a", 0, 0, 0], ["C", "1a", 0.0355, 0.6569, 0.7414], ["C", "1a", 0.0623, 0.3195, 0.7471], ["C", "1a", 0.0933, 0.4539, 0.8592], ["C", "1a", 0.074, 0.8224, 0.1048], ["C", "1a", 0.1145, 0.9515, 0.4826], ["C", "1a", 0.133, 0.1215, 0.8595], ["C", "1a", 0.1858, 0.7726, 0.5946], ["C", "1a", 0.2548, 0.0715, 0.3513], ["C", "1a", 0.2815, 0.766, 0.0657], ["C", "1a", 0.3399, 0.0589, 0.8233], ["C", "1a", 0.4, 0.716, 0.5719], ["C", "1a", 0.4163, 0.8809, 0.9246], ["C", "1a", 0.4693, 0.0155, 0.332], ["C", "1a", 0.5408, 0.8371, 0.4412], ["C", "1a", 0.78, 0.3574, 0.5171], ["C", "1a", 0.8327, 0.3284, 0.6877], ["H", "1a", 0.1713, 0.3692, 0.6259], ["H", "1a", 0.1971, 0.2086, 0.2647], ["H", "1a", 0.2639, 0.4439, 0.8964], ["H", "1a", 0.4407, 0.149, 0.7104], ["H", "1a", 0.4611, 0.58, 0.6582], ["H", "1a", 0.5804, 0.1127, 0.2329], ["H", "1a", 0.5749, 0.831, 0.8947], ["H", "1a", 0.7074, 0.7924, 0.4278], ["H", "1a", 0.612, 0.3629, 0.4788], ["H", "1a", 0.7058, 0.309, 0.7946], ["H", "1a", 0.8399, 0.4899, -0.0038], ["H", "1a", 0.8382, 0.0452, 0.0281], ["H", "1a", 0.9037, 0.3765, 0.4085], ["H", "1a", 0.9492, 0.9953, 0.5031], ["H", "1a", 0.974, 0.7267, 0.2145], ["O", "1a", 0.2654, 0.5, 0.3241], ["O", "1a", 0.5213, 0.5136, 0.1204], ["O", "1a", 0.8585, 0.7177, 0.7748], ["O", "1a", 0.9605, 0.3994, 0.0198], ["N", "1a", 0.361, 0.5813, 0.177]], "relaxed_in": "r²SCAN+rVV10", "starting_structure": "a measured one from the Crystallography Open Database"}, "values": {"filled_shells": {"C 2p": {"electrons_per_atom": 2.8, "centre_eV": -4.18, "lower_mark_eV": -8.8, "upper_mark_eV": -0.5}, "H 1s": {"electrons_per_atom": 0.7, "centre_eV": -5.17, "lower_mark_eV": -9.2, "upper_mark_eV": -2.3}, "O 2p": {"electrons_per_atom": 4.5, "centre_eV": -3.27, "lower_mark_eV": -7.9, "upper_mark_eV": -0.6}, "N 2p": {"electrons_per_atom": 1.9, "centre_eV": -7.68, "lower_mark_eV": -8.4, "upper_mark_eV": -6.0}}, "shares_within_0.3_eV_of_the_valence_band_top_percent": {"C 2p": 72, "O 2p": 26, "H 1s": 1, "the rest": 2}, "shares_within_0.3_eV_of_the_conduction_band_bottom_percent": {"O 2p": 41, "C 2p": 29, "N 2p": 26, "H 1s": 1, "the rest": 3}, "shares_of_the_highest_filled_state_percent": {"C 2p": 65, "O 2p": 33, "H 1s": 1, "the rest": 2}, "shares_of_the_lowest_empty_state_percent": {"O 2p": 39, "C 2p": 34, "N 2p": 24, "H 1s": 1, "the rest": 3}}, "ground_state": {"method": "r²SCAN+rVV10", "program": "our DFT code", "energy_above_hull_meV_per_atom": 306, "magnetic_order": "none"}, "notes_on_the_results": {"notes": ["The remaining notes are on the crystal's structure and ground state.", "Its volume ends 9% smaller than in the measured structure from which it began. The calculation leaves out thermal and zero-point expansion."]}, "run_times": {"this_property": ["Our DFT code, r²SCAN+rVV10 single point with density of states (37 atoms, 4×4×4 k-mesh, 576-point k-mesh for the density of states): 3.9 min on 16 vCPUs (Intel Xeon)."]}}